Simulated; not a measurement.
{"formula": "SrPbSe2", "space_group": "P4/mmm", "property": "spin–orbit splittings at the band edges", "method": {"name": "r²SCAN with spin–orbit coupling", "program": "dft", "known_error": "In our tests on 11 semiconductors with no atom heavier than tellurium, r²SCAN's split-off energies were typically 5% under the measured ones (in Carrier and Wei, arXiv:cond-mat/0403409), while its gaps are usually too narrow, and its spin splittings have had only one test against measurement (Sakano et al., arXiv:1205.3005)."}, "notes": ["The bands, and so the gap, were made self-consistent with spin–orbit coupling, with no atom moved.", "The crystal has an inversion, which with time reversal keeps every level twofold, so no band's spins are split.", "The remaining notes are on the crystal's structure and ground state.", "The ground state's two gaps alone don't show whether spin–orbit coupling has inverted the bands.", "Without spin–orbit coupling, the gap in r²SCAN+rVV10 of a compound of Pb, Bi or Po can be far wider than the real one, as it is in PbTe and Bi₂Te₃.", "With spin–orbit coupling a gap in r²SCAN+rVV10 is usually too narrow, unless the bands are inverted, so it needn't be nearer the real one than the gap without."], "caution": "Some of these results are doubtful; see the notes after them.", "structure": {"cell": {"a": 4.379, "c": 6.189}, "sites": [["Sr", "1a", 0, 0, 0], ["Pb", "1d", 0.5, 0.5, 0.5], ["Se", "1b", 0, 0, 0.5], ["Se", "1c", 0.5, 0.5, 0]], "relaxed_in": "r²SCAN+rVV10", "starting_structure": "a calculated one from the Alexandria database"}, "values": {"r²SCAN_gap_without_the_coupling_eV": 1.13, "r²SCAN_gap_with_the_coupling_eV": 0.37, "valence_top_at": "R", "conduction_bottom_at": "R", "valence_spin_splitting_meV": 0, "valence_spin_splitting_coefficient_α_eV_Å": 0, "conduction_spin_splitting_meV": 0, "conduction_spin_splitting_coefficient_α_eV_Å": 0}, "ground_state": {"method": "r²SCAN+rVV10", "program": "dft", "energy_above_hull_meV_per_atom": 0, "magnetic_order": "none"}, "notes_on_the_results": {"notes": ["In so narrow a gap the coupling may have inverted the bands, which this calculation doesn't check.", "Without the coupling, the conduction edge at R has three levels within 1.04 eV. With it, the second pair of levels there lies 1.33 eV higher than the first, and the third 2.05 eV higher. The closest fit to one threefold level has a split-off energy of 1.53 eV. That doesn't count as a value, since levels so far apart may be unrelated, and fit by chance.", "Without the coupling, the valence edge isn't a threefold level that lies clear of the other bands, so it gets no split-off energy."]}, "run_times": {"this_property": ["r²SCAN single point, 2 runs (4 atoms): 4 s (72 k-points) and 6 s (288 k-points) on 4 vCPUs (AMD EPYC).", "r²SCAN single point with band energies, 3 runs (4 atoms, 72 k-points): from 5 s (bands at 29 k-points) to 8 s (bands at 78 k-points) on 4 vCPUs (AMD EPYC), summing to 18 s.", "r²SCAN+SOC single point with band energies (4 atoms, 72 k-points, with a search for the band edges over many further k-points): 10 s on 16 vCPUs (AMD EPYC).", "Together these used 4.5 vCPU-minutes."]}}